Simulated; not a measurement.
{"formula": "CaCuAl6", "space_group": "P4/mmm", "property": "Bader charges", "method": {"name": "r²SCAN, with Bader's analysis of the density", "program": "our DFT code", "known_error": "In our tests on over 100 crystals, our DFT code's and VASP's mean charges of an element differed by 0.01 e in the median, and by about 0.3 e at most, in perchlorates, where our DFT code's match a calculation with all the electrons."}, "notes": ["Sites are numbered by element in the order of the structure's list, and are given only where an element's atoms differ by 0.05 e or more.", "A Bader charge is not an oxidation state: in a salt it's usually smaller, and in an alloy it also counts how the atoms share the space.", "Our own script averages the atoms' charges, and gives any maximum of the density on a bond between two like atoms of a non-metal or metalloid to those atoms.", "Electrons between the atoms, as in an electride, count as an atom's unless the density has a maximum there."], "values": {"mean_charges_e": {"Ca": 1.35, "Cu": -2.81, "Al": 0.24}, "charges_of_unlike_sites_e": {"Al1": -0.92, "Al2": 0.83}, "mean_basin_volumes_Å3": {"Ca": 14.6, "Cu": 27.6, "Al": 17.9}}, "structure": {"cell": {"a": 4.177, "c": 8.58}, "sites": [["Ca", "1a", 0, 0, 0], ["Cu", "1b", 0, 0, 0.5], ["Al", "2h", 0.5, 0.5, 0.1491], ["Al", "4i", 0, 0.5, 0.3365]], "relaxed_in": "r²SCAN", "starting_structure": "a calculated one from the Alexandria database"}, "ground_state": {"method": "r²SCAN", "program": "our DFT code", "energy_above_hull_meV_per_atom": 14, "magnetic_order": "none"}, "run_times": {"this_property": ["Our DFT code, r²SCAN single point with Bader charges (8 atoms, 576 k-points): 16 s on 4 vCPUs (AMD EPYC)."]}}